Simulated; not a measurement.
{"formula": "Gd5Si3", "space_group": "P6_3/mcm", "property": "relaxed structure and ground state", "method": {"name": "PBE", "program": "VASP 6.6.1", "in_general": "The crystal is relaxed with density functional theory in VASP, a plane-wave PAW code, using PBE, a GGA functional, with spin. DFT starts from a learned potential's guess (PET-MAD or PET-OMat) where that lies near the starting structure, and from the starting structure too where the guess goes far. A few collinear magnetic orders are tried wherever a moment survives, and the relaxation keeps the starting symmetry unless such an order lowers it. All this is at 0 K, for perfectly ordered crystals, without zero-point energy, spin–orbit coupling, a Hubbard U or long-range dispersion forces. VASP gives the energies, forces and stresses, and our own optimiser moves the atoms and the cell, with the stress corrected for the finite cutoff."}, "structure": {"cell": {"a": 8.589, "c": 6.403}, "sites": [["Gd", "4d", "1/3", "2/3", 0], ["Gd", "6g", 0.2562, 0, 0.25], ["Si", "6g", 0.6119, 0, 0.25]], "relaxed_in": "PBE", "starting_structure": "a measured one from the Crystallography Open Database", "before_relaxation": {"space_group": "P6_3/mcm", "cell": {"a": 8.513, "c": 6.421}, "sites": [["Gd", "4d", "1/3", "2/3", 0], ["Gd", "6g", 0.2424, 0, 0.25], ["Si", "6g", 0.6044, 0, 0.25]]}}, "values": {"volume_Å3_per_atom": 25.57, "density_g_per_cm3": 7.07, "formation_energy_eV_per_atom": -0.67, "band_gap_eV": 0.0, "magnetic_order": "ferromagnetic", "net_spin_moment_μB_per_formula_unit": 37.36, "largest_atomic_spin_moment_μB": 7.15}, "measured": ["Measured at an unlisted temperature: a = 8.513 Å and c = 6.421 Å (Journal of Solid State Chemistry 177, 415, 2004; COD 1533596). The relaxed volume is 1.5% larger. In the measured cell, the relaxed fractional coordinates put every atom within 0.12 Å of its measured place."], "notes_on_the_results": {"notes": ["Relaxed Gd₅Si₃: space group P6_3/mcm, 16 atoms in the primitive cell, 25.57 Å³ per atom, 7.07 g/cm³", "Neighbours: Gd1 has 6 Si at 3.10 Å and 8 Gd (2 at 3.20 and 6 at 3.62 Å). Gd2 has 5 Si (2 at 2.94, 1 at 3.05 and 2 at 3.40 Å) and 10 Gd (4 at 3.62, 2 at 3.81 and 4 at 3.88 Å). Si has 9 Gd at 2.94 to 3.40 Å. The shortest Si–Si distance is 3.73 Å.", "Formation energy: −0.670 eV per atom, from hcp Gd (space group P6_3/mmc, antiferromagnetic in PBE, unlike the real metal) and Si (space group Fd-3m).", "Magnetism: ferromagnetic, with a net moment of 37.36 μB per formula unit (μ₀M = 2.129 T). The moments within atomic spheres, whose radii are about 0.4 of each atom's shortest bond and so grow with it, are Gd1 7.15, Gd2 7.11, Si −0.08 μB.", "This is the lowest state found from 11 collinear starts. On the structure relaxed from parallel spins, rougher runs with fewer k-points give the states these energies in meV per Gd, by the share of pairs that are opposed: parallel, 0; all of Gd1–Gd1 at 3.20 Å, half of Gd1–Gd2 at 3.62 Å and none of Gd2–Gd2 at 3.81 Å, +29; half of Gd1–Gd1 at 3.20 Å, 1/4 of Gd1–Gd2 at 3.62 Å and 2/3 of Gd2–Gd2 at 3.81 Å, +29. With each relaxed and with the full k-points, the best other state lies 23 meV per Gd higher. The list leaves out further states, from +32 up.", "Band gap (PBE): none, so it is a metal. The density of states at the Fermi level, averaged over about 0.1 eV, is 0.68 per eV per atom. Its spin polarisation is 13%, in favour of the majority spin."]}, "run_times": {"this_calculation": ["VASP, PBE single point, 15 runs (spin-polarised): from 2.2 min (16 atoms, 80 k-points, light settings) to 66 min (32 atoms, 48 k-points, light settings) on 32 vCPUs, summing to 3.2 h.", "The learned potential PET-OMat, finite-difference Hessian to precondition DFT's relaxation, 2 runs (16 atoms): 9 to 13 s each on 4 vCPUs (AMD EPYC).", "VASP, PBE relaxation, 2 runs (16 atoms, 80 k-points, spin-polarised): 15 min (4 steps) and 30 min (6 steps) on 32 vCPUs (AMD EPYC).", "VASP, PBE single point with band energies (16 atoms, 150 k-points, bands at 35 k-points, spin-polarised): 13 min on 32 vCPUs (AMD EPYC).", "Together these used 131 vCPU-hours."]}}